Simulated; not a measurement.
{"formula": "Ru(CO)6(BF4)2", "space_group": "I4/m", "property": "spin–orbit splittings at the band edges", "method": {"name": "r²SCAN with spin–orbit coupling", "program": "dft", "known_error": "In our tests on 11 semiconductors with no atom heavier than tellurium, r²SCAN's split-off energies were typically 5% under the measured ones (in Carrier and Wei, arXiv:cond-mat/0403409), while its gaps are usually too narrow, and its spin splittings have had only one test against measurement (Sakano et al., arXiv:1205.3005)."}, "notes": ["The bands, and so the gap, were made self-consistent with spin–orbit coupling, with no atom moved.", "The crystal has an inversion, which with time reversal keeps every level twofold, so no band's spins are split.", "Coordinates of k are in the reciprocal axes of the conventional cell.", "The remaining notes are on the crystal's structure and ground state.", "In a crystal of molecules, the gap in r²SCAN+rVV10 was typically 35 to 45% narrower than by G₀W₀ in our tests."], "structure": {"cell": {"a": 7.291, "c": 10.818}, "sites": [["Ru", "2a", 0, 0, 0], ["B", "4d", 0, 0.5, 0.25], ["C", "4e", 0, 0, 0.1855], ["C", "8h", 0.1502, 0.2299, 0], ["O", "4e", 0, 0, 0.2892], ["O", "8h", 0.2354, 0.358, 0], ["F", "16i", 0.0851, 0.6322, 0.1755]], "relaxed_in": "r²SCAN+rVV10", "starting_structure": "a calculated one from the Materials Cloud three-dimensional crystals database, as copied in the data set Massive Atomic Diversity"}, "values": {"r²SCAN_gap_without_the_coupling_eV": 5.76, "r²SCAN_gap_with_the_coupling_eV": 5.75, "valence_top_at": "zone-boundary point k = (0.5, 0.5, 0)", "conduction_bottom_at": "zone-boundary point k = (0.5, 0, 0.5)", "valence_spin_splitting_meV": 0, "valence_spin_splitting_coefficient_α_eV_Å": 0, "conduction_spin_splitting_meV": 0, "conduction_spin_splitting_coefficient_α_eV_Å": 0}, "ground_state": {"method": "r²SCAN+rVV10", "program": "dft", "energy_above_hull_meV_per_atom": 47, "magnetic_order": "none"}, "notes_on_the_results": {"notes": ["Without the coupling, neither edge is a threefold level that lies clear of the other bands, so no split-off energy is given."]}, "run_times": {"this_property": ["r²SCAN single point, 2 runs (23 atoms): 10 s (5×5×5 k-mesh) and 14 s (4×4×4 k-mesh) on 4 vCPUs.", "r²SCAN single point with band energies, 2 runs (23 atoms, 4×4×4 k-mesh): 6 s (bands at 54 k-points) and 7 s (bands at 45 k-points) on 16 vCPUs (AMD EPYC).", "r²SCAN single point with band energies (23 atoms, 4×4×4 k-mesh, bands at 17 k-points): 11 s on 4 vCPUs (AMD EPYC).", "r²SCAN+SOC single point with band energies (23 atoms, 4×4×4 k-mesh, with a search for the band edges over many further k-points): 7 s on 16 vCPUs (AMD EPYC).", "Together these used 7.7 vCPU-minutes."]}}